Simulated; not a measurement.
{"formula": "Si", "space_group": "Fd-3m", "property": "the elastic constants, and the bulk, shear and Young's moduli", "method": {"name": "small strains, starting from the crystal as relaxed in revTPSS", "program": "VASP 6.6.1", "run_in": "revTPSS", "as_run": ["VASP strained the relaxed crystal, in revTPSS."], "in_general": "The cell is strained slightly along each independent direction, its atoms are relaxed, and the elastic constants are read from the stresses, in the ground state's own method and magnetic order. The moduli are Hill's means for a dense polycrystal at 0 K. They say how a perfect crystal gives at first, and nothing of when it yields or breaks. Our DFT code, VASP or ABINIT gives the forces and stresses, and our own scripts fit the constants to them. Outside our DFT code they also relax the atoms, and they correct VASP's stress for its cutoff."}, "notes": ["VASP strained the relaxed crystal, in revTPSS."], "values": {"bulk_modulus_in_GPa": 94, "shear_modulus_in_GPa": 63, "Young's_modulus_in_GPa": 154}, "structure": {"origin_choice": 2, "cell": {"a": 5.44}, "sites": [["Si", "8a", 0.125, 0.125, 0.125]], "relaxed_in": "revTPSS", "starting_structure": "a measured one from the Crystallography Open Database"}, "notes_on_the_results": {"notes": ["Elastic constants in GPa (atoms relaxed under strains of about 1%): C₁₁ = 157, C₁₂ = 61.9, C₄₄ = 75.6.", "A polycrystal, by Hill's mean: bulk modulus 93.6 GPa, shear modulus 62.8 GPa, Young's modulus 154 GPa, Poisson's ratio 0.23."]}, "run_times": {"this_calculation": ["The learned potential PET-OMat, finite-difference Hessian to precondition DFT's relaxation, 2 runs (2 atoms): 8 s each on 4 vCPUs (AMD EPYC).", "VASP, revTPSS relaxation in a fixed cell for the elastic constants, 2 runs (2 atoms, 11×11×11 k-mesh, 2 steps): 57 to 58 s each on 4 vCPUs (Intel Xeon).", "Together these used 8.7 vCPU-minutes."]}}